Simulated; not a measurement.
{"formula": "KTl4I5", "space_group": "Immm", "property": "relaxed structure and formation energy", "method": {"name": "r²SCAN+rVV10", "program": "our DFT code"}, "notes": ["A learned potential took the relaxation's first steps, and DFT finished it. No distortion of lower symmetry was looked for, except any that an order of spins or orbitals brings, so the crystal may be unstable against one.", "The values with spin–orbit coupling rest on a further run, with no atom moved. All the others leave it out. In our tests on six compounds, our DFT code and VASP differed by 0.01 eV per atom on average in the coupling's effect on the formation energy.", "The hull is built from a list of measured and predicted phases of these elements, in the same method. Most of those were relaxed by a learned potential and then loosely by DFT, which in a few left the potential's cell as it was.", "Without spin–orbit coupling, which lowers free atoms of Tl, Pb, Bi and Po, the cohesive energy is too high.", "A label such as Tl1 counts that element's sites, in the structure's order.", "The formation energy is relative to bcc K, hcp Tl and solid I₂.", "Our list of phases has no other structure of this formula, so none was compared.", "Without spin–orbit coupling, the gap in r²SCAN+rVV10 of a halide of Tl or Pb is typically about 10% too narrow.", "With spin–orbit coupling a gap in r²SCAN+rVV10 is usually too narrow, so it needn't be nearer the real one than the gap without."], "structure": {"cell": {"a": 4.919, "b": 6.96, "c": 24.675}, "sites": [["K", "2a", 0, 0, 0], ["Tl", "4i", 0, 0, 0.2003], ["Tl", "4i", 0, 0, 0.3997], ["I", "2d", 0.5, 0, 0.5], ["I", "4j", 0.5, 0, 0.0997], ["I", "4j", 0.5, 0, 0.2999]], "relaxed_in": "r²SCAN+rVV10", "before_relaxation": {"source": "a calculated one from the Alexandria database", "space_group": "Immm", "cell": {"a": 5.024, "b": 7.097, "c": 25.131}, "sites": [["K", "2a", 0, 0, 0], ["Tl", "4i", 0, 0, 0.2009], ["Tl", "4i", 0, 0, 0.4], ["I", "2d", 0.5, 0, 0.5], ["I", "4j", 0.5, 0, 0.1005], ["I", "4j", 0.5, 0, 0.3006]]}}, "values": {"formation_energy_eV_per_atom": -0.901, "energy_above_hull_meV_per_atom": 17, "cohesive_energy_eV_per_atom": 2.66, "band_gap_eV": 2.59, "gap_is_direct": false, "least_direct_gap_eV": 2.61, "density_g_per_cm3": 5.86, "volume_Å3_per_atom": 42.24, "magnetic_order": "none", "formation_energy_with_spin_orbit_eV_per_atom": -0.831, "band_gap_with_spin_orbit_eV": 2.19, "least_direct_gap_with_spin_orbit_eV": 2.19, "dimensions_of_bonding": 3, "is_polar": false, "nearest_neighbours_Å": {"K–I": 3.48, "Tl–I": 3.48}, "neighbours": {"K": "6 I at 3.48 Å [KI₆ octahedron]", "Tl1": "6 I (4 at 3.48 and 2 at 3.49 Å) [TlI₆ octahedron]", "Tl2": "6 I (4 at 3.48 and 2 at 3.49 Å) [TlI₆ octahedron]", "I1": "2 K at 3.48 Å and 4 Tl at 3.49 Å", "I2": "2 K at 3.48 Å and 4 Tl (2 at 3.48 and 2 at 3.49 Å)", "I3": "6 Tl at 3.48 Å"}, "lowest_mixture_of_other_formulas": [{"formula": "TlI", "space_group": "Cmcm", "share_of_atoms": 0.8, "formation_energy_eV_per_atom": -0.724, "structure_is_from": "the Materials Project"}, {"formula": "KI", "space_group": "Fm-3m", "share_of_atoms": 0.2, "formation_energy_eV_per_atom": -1.693, "structure_is_from": "the Materials Project"}], "energy_above_that_mixture_meV_per_atom": 17}, "notes_on_the_results": {"notes": ["Through its 6 I, Tl1 shares edges with 11 Tl, and corners with 4 Tl (Tl–I–Tl 180°). Through its 6 I, Tl2 shares edges with 8 Tl, and corners with 6 Tl (Tl–I–Tl 180°). That count leaves out K.", "The relaxed crystal is itself among the listed phases, one from Alexandria.", "No moments survive from a start with parallel spins.", "The band gap is indirect, from a point near k = (0, 0.46, 0) to the zone-boundary point k = (0, 0.5, 0.5). At their nearest, the two edges' k-points lie 0.13 Å⁻¹ apart. The least direct gap lies at a point near k = (0, 0.46, 0). Here k is in the reciprocal axes of the conventional cell."], "on_the_method": {"known_error": "On compounds with a large volume per atom in our tests, it missed measured formation enthalpies by 0.06 eV per atom and volumes by 1.7% on average. Its competing phases and elements may have used any of our builds. Put on one zero, their energies agreed within 0.13 meV per atom in nine of ten, but about one magnetic run in fifty ended in another state."}}, "run_times": {"relaxation_and_ground_state": ["The learned potential PET-MAD, first guess at the structure, which DFT may not use (10 atoms): 11 s on 4 vCPUs (Intel Xeon).", "Our DFT code, r²SCAN+rVV10 single point, 2 runs (10 atoms): 11 s (15 k-points) and 26 s (25 k-points, spin-polarised) on 4 vCPUs (Intel Xeon).", "Our DFT code, r²SCAN+rVV10 relaxation (10 atoms, 25 k-points, 6 steps): 12 s on 4 vCPUs (Intel Xeon).", "Our DFT code, r²SCAN+rVV10 relaxation (10 atoms, 96 k-points, 2 steps): 14 s on 16 vCPUs (Intel Xeon).", "Our DFT code, r²SCAN+rVV10 single point with band energies (10 atoms, 25 k-points, bands at 37 k-points): 8 s on 16 vCPUs (Intel Xeon).", "Our DFT code, r²SCAN+rVV10 single point with band energies, 3 runs (10 atoms, 25 k-points): from 22 s (bands at 11 k-points) to 31 s (bands at 28 k-points) on 4 vCPUs (Intel Xeon), summing to 81 s.", "Our DFT code, r²SCAN+rVV10+SOC single point with band energies, 2 runs (10 atoms, 15 k-points): 12 s (with a search for the band edges over many further k-points) and 15 s (bands at 10 k-points) on 16 vCPUs (Intel Xeon).", "Together these used 22 vCPU-minutes."]}}